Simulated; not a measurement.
{"material": "amorphous SiO₂/largely crystalline HfO₂ with an oxide layer of 75% Rb and 25% Nb", "family": "dipole layers between amorphous silica and largely crystalline hafnia", "design": {"dopant": "Nb", "codopant": "Rb", "share": 75}, "added_cations_1e14_per_cm2": {"Nb": 1.81, "Rb": 5.44}, "method": "Learned potentials made this structure. NEP89 quenched the two films, and PET-MAD relaxed them, and then, with every mass set to 25 u, melted the middle of the stack at 5000 K, held it at 3200 K for 4.5 ps, cooled it to 1400 K in 9 ps and then to 100 K, and relaxed it. r²SCAN at 500 eV (PAW, Γ point, dipole correction) then relaxed it for up to 12 steps, towards 0.12 eV/Å. Atoms tagged 0 stayed where the potentials put them, and those tagged 2 moved as one body. The undoped stacks' and crystalline oxides' values were calculated beforehand in the DFT code, with the same PAW files. A threshold shift is the vacuum step of a blank, which is the same stack with a layer of HfO₂, less this stack's.", "check_against_measurements": "This method missed its check: for six elements, differences between mean shifts were 0.32 V off, where 0.25 was allowed and predicting no change gives 0.44. That supports a large change's direction, and not its size. The other quantities are unchecked. No measured shift was compared for Nb. No measured shift was compared for Rb.", "limits": "There is no silicon channel, gate metal or fixed charge, and the layer was put at the interface by hand. The potentials have no explicit long-range electrostatics. PET-MAD's energies favour large dipoles more than r²SCAN's do, so it probably exaggerates differences between layers. The slab's free faces can set its gap. The melt's height is fixed by an assumed volume for each oxide, which the added thickness mostly repeats.", "note": "This is one small glass. Its step scatters from glass to glass by 0.6 to 1.2 V, depending on the layer, so only the mean of many is a prediction. A state's shares are as the DFT code divides it among the atoms, and another division would give other shares.", "zero_of_the_shifts": "The blank only adds HfO₂ to HfO₂, which should shift nothing, yet its vacuum step lies 0.26 ± 0.05 V from that of the stack with no layer, for an unknown cause. So the zero of these shifts is unsure by about that much, and those from the blank were mostly more negative than the measured ones.", "threshold_shift_of_all_cells_V": {"mean": -1.664, "standard_error": 0.115, "cells": 126, "mean_from_the_stack_with_no_layer": -1.396}, "r2SCAN": {"vacuum_step_hafnia_less_silica_eV": -0.061, "slab_gap_eV": 3.442, "highest_filled_state_shares": {"O": 0.95, "Si": 0.0, "Hf": 0.05, "Rb": 0.0, "Nb": 0.0}, "lowest_empty_state_shares": {"O": 0.35, "Si": 0.02, "Hf": 0.05, "Rb": 0.03, "Nb": 0.54}, "threshold_shift_V": -1.484, "largest_force_left_eV_per_angstrom": 0.103, "dopants": {"Nb": {"effective_coordination_number": 5.26, "oxygen_bond_angstrom": 1.968, "share_of_its_oxygens_on_Si": 0.09, "share_of_its_oxygens_on_Hf": 0.91}, "Rb": {"effective_coordination_number": 5.3, "oxygen_bond_angstrom": 2.899, "share_of_its_oxygens_on_Si": 0.59, "share_of_its_oxygens_on_Hf": 0.44}}, "Si_O_Si_bridges": 45, "oxygens_on_one_Si": 6, "O_O_bonds": 0}, "structure_from_the_learned_potentials": {"cell_angstrom": [10.5, 10.5, 30.0], "elements": "O Si Si Si O O O Si O O O O O O O Si O O Si Si O O Si O O Si O O Si O Si O Si O Si O O O Si O O O O O Si Si O O O Si O O O O Si O O Si O O O O O Si O Si O Si Si Si O O O O O Hf O Hf O O Hf Hf Hf Hf Hf O O O Hf O O O O Hf O Hf O O O O O O O O O O O O O Hf O Hf Hf O Hf Hf O O O O Hf Hf O O O Hf O O Hf O Hf Hf Hf O O O Hf O O O O Hf O O O O Rb O Rb Nb Rb Nb O Rb O O Rb O Rb O", "tags": "1110101001101010110001001000111010000111111011110110101010000101001110101111211111112121212222212212122212221221222111112111222111222211221221211111111111111111", "positions_angstrom": [[1.057, 8.314, 10.704], [7.269, 8.242, 10.422], [3.714, 5.9, 12.119], [6.634, 8.382, 7.668], [10.331, 4.981, 13.032], [3.826, 2.789, 8.983], [6.961, 9.116, 11.742], [9.465, 2.589, 8.436], [0.504, 2.255, 7.972], [3.284, 0.589, 13.353], [0.107, 5.873, 10.791], [0.215, 10.23, 7.93], [4.676, 5.97, 13.349], [9.564, 5.928, 6.248], [5.398, 0.76, 11.822], [0.152, 10.073, 6.294], [0.586, 3.038, 11.814], [7.125, 4.535, 11.643], [8.408, 1.641, 5.999], [4.251, 2.934, 7.443], [5.741, 6.997, 7.67], [3.226, 9.971, 10.971], [5.97, 5.375, 7.591], [7.142, 5.053, 6.527], [8.871, 7.946, 10.579], [5.689, 0.572, 6.261], [8.088, 7.968, 7.125], [10.138, 7.206, 8.559], [10.457, 1.785, 11.05], [2.262, 5.253, 12.531], [6.269, 5.223, 10.572], [8.391, 1.663, 7.634], [3.359, 3.548, 10.327], [6.766, 9.087, 9.11], [2.854, 0.858, 6.307], [1.548, 0.157, 5.635], [4.211, 0.313, 5.591], [1.089, 0.97, 10.167], [10.342, 7.313, 10.148], [8.351, 7.79, 20.934], [8.157, 4.824, 14.628], [7.464, 0.494, 13.473], [4.473, 4.804, 10.888], [4.683, 4.481, 7.144], [6.279, 10.204, 12.681], [2.522, 8.53, 11.4], [2.555, 8.628, 13.051], [9.314, 2.281, 10.01], [3.076, 2.492, 6.382], [9.507, 4.157, 14.166], [1.97, 4.3, 10.278], [6.43, 4.784, 9.027], [6.413, 6.869, 10.563], [9.149, 4.119, 8.039], [3.572, 9.565, 13.955], [2.651, 0.53, 7.917], [3.449, 7.22, 11.153], [9.586, 7.378, 7.026], [9.504, 0.503, 5.6], [8.792, 3.213, 5.6], [6.974, 1.133, 5.41], [3.42, 2.327, 11.423], [6.045, 9.573, 6.755], [3.76, 0.797, 11.784], [5.433, 1.809, 7.298], [8.686, 4.574, 6.546], [9.798, 0.721, 12.102], [9.061, 1.008, 13.527], [0.898, 4.694, 11.683], [1.196, 0.878, 8.551], [9.132, 2.596, 13.751], [10.424, 8.464, 6.128], [0.278, 5.097, 18.634], [0.834, 2.44, 17.238], [1.369, 5.225, 20.825], [10.129, 0.837, 16.63], [10.127, 1.257, 22.774], [4.945, 6.779, 19.273], [4.872, 5.18, 20.787], [9.668, 2.798, 18.956], [3.137, 4.174, 20.493], [10.212, 4.014, 20.512], [8.291, 6.508, 19.039], [10.071, 9.097, 20.469], [6.627, 5.036, 24.163], [4.512, 8.08, 17.791], [4.878, 8.988, 24.528], [4.878, 2.614, 20.866], [4.878, 7.62, 23.057], [5.068, 7.958, 20.854], [3.122, 3.786, 22.577], [6.626, 6.504, 22.768], [10.13, 3.785, 22.58], [10.126, 5.034, 24.166], [3.125, 1.256, 22.772], [8.139, 1.349, 19.37], [4.874, 3.739, 24.528], [1.379, 8.985, 24.529], [6.608, 2.684, 18.859], [10.126, 6.504, 22.773], [6.414, 5.457, 18.865], [1.379, 3.738, 24.54], [1.376, 0.927, 24.59], [8.376, 0.931, 24.588], [3.18, 0.258, 19.259], [8.373, 6.183, 24.587], [6.634, 3.783, 22.58], [4.878, 0.929, 24.582], [3.114, 5.835, 19.075], [4.877, 2.37, 23.056], [6.634, 9.033, 22.574], [1.583, 1.508, 19.004], [1.376, 7.619, 23.054], [1.376, 6.181, 24.587], [8.377, 7.622, 23.055], [3.192, 9.562, 17.498], [8.454, 5.099, 20.451], [1.248, 7.854, 20.802], [1.387, 2.654, 20.772], [0.373, 0.247, 19.874], [10.127, 10.282, 24.16], [4.79, 1.554, 18.912], [8.404, 10.336, 20.682], [6.905, 7.946, 18.816], [3.128, 6.505, 22.772], [6.629, 10.285, 24.159], [10.129, 9.034, 22.573], [8.283, 2.618, 20.993], [6.546, 4.016, 20.447], [9.978, 7.671, 18.935], [1.376, 2.372, 23.063], [8.379, 2.374, 23.061], [3.126, 10.281, 24.159], [8.382, 3.739, 24.538], [0.106, 4.194, 15.446], [1.36, 0.038, 17.269], [3.126, 5.034, 24.164], [6.63, 1.256, 22.769], [8.767, 2.473, 16.545], [4.878, 6.181, 24.59], [8.38, 8.988, 24.53], [6.752, 9.098, 20.492], [3.126, 9.033, 22.572], [8.841, 0.126, 17.877], [3.216, 2.935, 18.828], [6.25, 0.204, 19.394], [2.744, 2.558, 15.372], [1.918, 7.879, 17.964], [6.101, 5.888, 15.947], [9.742, 3.904, 17.172], [6.164, 3.217, 13.591], [1.314, 6.708, 19.254], [4.478, 0.742, 17.103], [6.658, 9.666, 16.498], [3.222, 9.27, 15.453], [8.61, 5.404, 17.344], [8.12, 6.826, 13.062], [9.736, 0.214, 14.756], [1.603, 6.723, 15.142], [5.228, 9.434, 13.694]]}, "structure_after_r2SCAN": {"cell_angstrom": [10.5, 10.5, 30.0], "elements": "O Si Si Si O O O Si O O O O O O O Si O O Si Si O O Si O O Si O O Si O Si O Si O Si O O O Si O O O O O Si Si O O O Si O O O O Si O O Si O O O O O Si O Si O Si Si Si O O O O O Hf O Hf O O Hf Hf Hf Hf Hf O O O Hf O O O O Hf O Hf O O O O O O O O O O O O O Hf O Hf Hf O Hf Hf O O O O Hf Hf O O O Hf O O Hf O Hf Hf Hf O O O Hf O O O O Hf O O O O Rb O Rb Nb Rb Nb O Rb O O Rb O Rb O", "tags": "1110101001101010110001001000111010000111111011110110101010000101001110101111211111112121212222212212122212221221222111112111222111222211221221211111111111111111", "positions_angstrom": [[0.995, 8.292, 10.723], [7.22, 8.226, 10.436], [3.681, 5.906, 12.089], [6.634, 8.382, 7.668], [10.336, 4.943, 13.118], [3.826, 2.789, 8.983], [6.881, 9.083, 11.759], [9.465, 2.589, 8.436], [0.504, 2.255, 7.972], [3.198, 0.554, 13.375], [0.053, 5.846, 10.828], [0.215, 10.23, 7.93], [4.686, 5.985, 13.28], [9.564, 5.928, 6.248], [5.326, 0.728, 11.842], [0.152, 10.073, 6.294], [0.552, 3.026, 11.822], [7.097, 4.537, 11.631], [8.408, 1.641, 5.999], [4.251, 2.934, 7.443], [5.741, 6.997, 7.67], [3.158, 9.955, 10.984], [5.97, 5.375, 7.591], [7.142, 5.053, 6.527], [8.812, 7.892, 10.592], [5.689, 0.572, 6.261], [8.088, 7.968, 7.125], [10.138, 7.206, 8.559], [10.426, 1.773, 11.059], [2.243, 5.256, 12.525], [6.222, 5.216, 10.57], [8.391, 1.663, 7.634], [3.326, 3.53, 10.33], [6.766, 9.087, 9.11], [2.854, 0.858, 6.307], [1.548, 0.157, 5.635], [4.211, 0.313, 5.591], [1.064, 0.968, 10.165], [10.292, 7.283, 10.168], [7.988, 7.566, 21.067], [8.096, 4.791, 14.66], [7.404, 0.496, 13.445], [4.44, 4.795, 10.864], [4.683, 4.481, 7.144], [6.209, 10.18, 12.704], [2.465, 8.511, 11.408], [2.51, 8.582, 13.056], [9.3, 2.28, 10.004], [3.076, 2.492, 6.382], [9.465, 4.125, 14.239], [1.938, 4.279, 10.288], [6.43, 4.784, 9.027], [6.339, 6.864, 10.546], [9.149, 4.119, 8.039], [3.488, 9.53, 13.993], [2.651, 0.53, 7.917], [3.391, 7.209, 11.11], [9.586, 7.378, 7.026], [9.504, 0.503, 5.6], [8.792, 3.213, 5.6], [6.974, 1.133, 5.41], [3.381, 2.306, 11.422], [6.045, 9.573, 6.755], [3.691, 0.774, 11.812], [5.433, 1.809, 7.298], [8.686, 4.574, 6.546], [9.759, 0.71, 12.103], [9.003, 0.996, 13.527], [0.862, 4.677, 11.724], [1.196, 0.878, 8.551], [9.091, 2.582, 13.747], [10.424, 8.464, 6.128], [-0.04, 4.909, 18.752], [0.476, 2.254, 17.416], [0.989, 5.004, 20.966], [9.813, 0.701, 16.695], [9.756, 1.019, 22.912], [4.578, 6.567, 19.396], [4.504, 4.949, 20.907], [9.187, 2.691, 19.015], [2.756, 3.965, 20.64], [9.844, 3.799, 20.639], [7.92, 6.306, 19.208], [9.706, 8.872, 20.612], [6.256, 4.798, 24.3], [4.129, 7.859, 17.907], [4.507, 8.75, 24.665], [4.516, 2.379, 21.012], [4.507, 7.382, 23.194], [4.696, 7.723, 20.982], [2.751, 3.548, 22.715], [6.256, 6.266, 22.906], [9.759, 3.547, 22.718], [9.755, 4.796, 24.303], [2.754, 1.018, 22.909], [7.773, 1.132, 19.487], [4.503, 3.501, 24.665], [1.008, 8.747, 24.666], [6.228, 2.47, 18.984], [9.755, 6.266, 22.91], [6.061, 5.24, 19.001], [1.008, 3.5, 24.677], [1.005, 0.689, 24.727], [8.006, 0.693, 24.726], [2.818, 0.002, 19.365], [8.002, 5.945, 24.724], [6.263, 3.545, 22.717], [4.507, 0.691, 24.719], [2.745, 5.624, 19.213], [4.506, 2.132, 23.194], [6.263, 8.795, 22.711], [1.241, 1.272, 19.129], [1.005, 7.381, 23.192], [1.004, 5.943, 24.724], [8.006, 7.384, 23.192], [2.864, 9.379, 17.575], [8.086, 4.885, 20.603], [0.894, 7.644, 20.914], [0.988, 2.414, 20.877], [-0.066, 0.028, 19.889], [9.756, 10.044, 24.298], [4.438, 1.336, 19.086], [8.043, 10.094, 20.771], [6.531, 7.735, 18.96], [2.757, 6.267, 22.91], [6.258, 10.047, 24.296], [9.758, 8.796, 22.71], [7.921, 2.379, 21.116], [6.185, 3.792, 20.586], [9.601, 7.477, 19.071], [1.005, 2.134, 23.201], [8.008, 2.136, 23.199], [2.755, 10.043, 24.296], [8.011, 3.501, 24.676], [-0.037, 4.116, 15.584], [1.056, -0.14, 17.299], [2.755, 4.796, 24.301], [6.259, 1.018, 22.907], [8.512, 2.375, 16.472], [4.507, 5.943, 24.727], [8.009, 8.75, 24.668], [6.379, 8.875, 20.644], [2.755, 8.795, 22.71], [8.43, 0.05, 17.871], [2.857, 2.714, 18.981], [5.879, -0.011, 19.569], [2.506, 2.351, 15.639], [1.541, 7.68, 18.035], [5.921, 5.498, 16.096], [9.433, 3.758, 17.256], [6.13, 3.175, 13.541], [0.96, 6.52, 19.348], [4.157, 0.556, 17.258], [6.272, 9.388, 16.649], [3.108, 9.208, 15.484], [8.283, 5.236, 17.476], [7.934, 6.775, 13.115], [9.646, 0.18, 14.754], [1.44, 6.663, 15.135], [5.152, 9.429, 13.731]]}, "run_times": ["melt and quench of 2 cells with the learned potential PET-MAD, 64 runs (160 atoms): 2,134 to 6,205 s each on 4 vCPUs (AMD EPYC, Intel Xeon).", "r²SCAN relaxation, 126 runs (160 atoms): 122 to 906 s each on 16 vCPUs (AMD EPYC, Intel Xeon).", "HSE06 single point, 4 runs (160 atoms): 405 to 897 s each on 16 vCPUs (AMD EPYC, Intel Xeon)."]}